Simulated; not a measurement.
{"material": "amorphous SiO₂/largely crystalline HfO₂ with an oxide layer of 50% Mg and 50% Po, at 10.9×10¹⁴ cations/cm²", "family": "thinner and thicker dipole layers between amorphous silica and largely crystalline hafnia", "design": {"dopant": "Mg", "codopant": "Po", "share": 50, "cations": 12}, "added_cations_1e14_per_cm2": {"Mg": 5.44, "Po": 5.44}, "method": "Learned potentials made this structure. NEP89 quenched the two films, and PET-MAD relaxed them, and then, with every mass set to 25 u, melted the middle of the stack at 5000 K, held it at 3200 K for 4.5 ps, cooled it to 1400 K in 9 ps and then to 100 K, and relaxed it. r²SCAN at 500 eV (PAW, Γ point, dipole correction) then relaxed it for up to 12 steps, towards 0.12 eV/Å. Atoms tagged 0 stayed where the potentials put them, and those tagged 2 moved as one body. The undoped stacks' and crystalline oxides' values were calculated beforehand in the DFT code, with the same PAW files. A threshold shift is the vacuum step of a blank, which is the same stack with a layer of HfO₂, less this stack's. The blank's layer has as many cations as this one. What HSE06 adds to the blank is taken from a blank with eight. No cell was tested for whether bonds still join the silica to the hafnia.", "check_against_measurements": "At this dose the method failed its check. With La, Al and Y, mean shifts from the blank were 0.37 V off, where predicting no shift gives 0.29, though the three came out in the measured order. From the stack with no layer, which wasn't the check's zero, they were 0.20 V off. The measured values were interpolated or scaled from other doses, and the other elements and quantities are unchecked at this one. Measured with Mg alone, in other stacks: −0.2 V (Ritzenthaler et al., ICICDT 2015) and −0.5 V (Sato et al., VLSI Symposium 2008), both at unknown doses. No measured shift was compared for Po.", "limits": "There is no silicon channel, gate metal or fixed charge, and the layer was put at the interface by hand. The potentials have no explicit long-range electrostatics. PET-MAD's energies favour large dipoles more than r²SCAN's do, so it probably exaggerates differences between layers. The slab's free faces can set its gap. The melt's height is fixed by an assumed volume for each oxide, which the added thickness mostly repeats.", "note": "This is one small glass. Its step scatters from glass to glass by 0.6 to 1.2 V, depending on the layer, so only the mean of many is a prediction. A state's shares are as the DFT code divides it among the atoms, and another division would give other shares.", "zero_of_the_shifts": "The blank only adds HfO₂ to HfO₂, which should shift nothing, yet its vacuum step lies 0.41 ± 0.05 V from that of the stack with no layer, for an unknown cause. So the zero of these shifts is unsure by about that much, and those from the blank were mostly more negative than the measured ones.", "threshold_shift_of_all_cells_V": {"mean": -0.661, "standard_error": 0.072, "cells": 127, "mean_from_the_stack_with_no_layer": -0.252}, "r2SCAN": {"vacuum_step_hafnia_less_silica_eV": -1.504, "slab_gap_eV": 2.951, "highest_filled_state_shares": {"O": 0.95, "Si": 0.04, "Hf": 0.0, "Po": 0.01, "Mg": 0.0}, "lowest_empty_state_shares": {"O": 0.5, "Si": 0.02, "Hf": 0.02, "Po": 0.46, "Mg": 0.01}, "threshold_shift_V": -0.747, "largest_force_left_eV_per_angstrom": 0.209, "dopants": {"Mg": {"effective_coordination_number": 4.21, "oxygen_bond_angstrom": 2.019, "share_of_its_oxygens_on_Si": 0.6, "share_of_its_oxygens_on_Hf": 0.25}, "Po": {"effective_coordination_number": 3.35, "oxygen_bond_angstrom": 2.05, "share_of_its_oxygens_on_Si": 0.5, "share_of_its_oxygens_on_Hf": 0.3}}, "Si_O_Si_bridges": 38, "oxygens_on_one_Si": 20, "O_O_bonds": 0}, "structure_from_the_learned_potentials": {"cell_angstrom": [10.5, 10.5, 30.0], "elements": "O O O O O Si Si Si Si O Si Si O O O O O O O O Si Si O O Si Si O O O O Si O O Si Si O O Si O O Si Si Si Si O Si O O O O O O Si Si O O O Si O O O O O Si O O O O O Si O O Hf O Hf Hf Hf Hf O O O O O O O O O O O Hf O O O O O O O O O O O O O O Hf Hf Hf O O O O O Hf Hf Hf O O O O O Hf Hf Hf Hf Hf Hf O Hf O Hf Hf O O O O O Hf Hf O O Hf O O O Po O Po O O O O Mg Po Po Mg O O Po O Mg O O O Mg Mg Po O O O O O O Mg O", "tags": "011010011110010011100101011000111100001111111011100001110000000000111001221111211121211221222121121212211212212121211212122122221122111121222112111111111111111111111111111111", "positions_angstrom": [[1.5, 6.109, 8.626], [1.045, 0.078, 11.576], [7.533, 3.537, 14.881], [9.453, 1.032, 5.299], [9.554, 5.071, 19.012], [4.208, 8.184, 6.304], [9.647, 2.476, 6.094], [2.777, 0.794, 17.136], [4.313, 10.029, 14.66], [10.249, 3.836, 9.393], [9.661, 6.452, 11.655], [3.072, 6.487, 8.493], [7.533, 4.379, 7.995], [4.521, 3.451, 13.764], [8.498, 3.562, 5.68], [2.8, 2.696, 7.618], [3.638, 10.149, 10.872], [9.898, 1.728, 15.035], [3.138, 4.458, 11.61], [9.347, 2.106, 7.657], [7.524, 4.675, 6.409], [6.592, 6.902, 12.382], [7.769, 8.031, 7.738], [2.876, 1.933, 12.284], [6.704, 9.218, 7.768], [0.351, 7.238, 8.999], [0.013, 5.16, 12.008], [3.265, 4.152, 5.534], [8.193, 6.123, 6.024], [9.105, 8.671, 5.498], [2.482, 0.768, 11.229], [2.182, 1.637, 9.869], [9.444, 0.484, 9.774], [6.504, 2.045, 11.264], [9.963, 10.041, 5.81], [0.976, 9.902, 5.291], [5.645, 8.907, 6.583], [2.952, 1.328, 8.483], [5.541, 0.363, 14.044], [4.804, 8.578, 15.301], [3.956, 3.176, 12.321], [3.831, 5.964, 11.469], [9.968, 0.704, 11.304], [10.442, 1.648, 16.492], [9.64, 6.65, 10.012], [2.338, 2.895, 6.062], [6.115, 0.478, 10.955], [3.658, 6.584, 10.01], [5.11, 2.868, 11.203], [3.351, 7.867, 7.657], [0.69, 3.065, 5.929], [9.98, 10.101, 7.433], [4.397, 5.188, 6.172], [5.016, 10.311, 9.947], [5.799, 9.133, 9.162], [7.51, 2.477, 10.084], [5.934, 4.643, 5.969], [2.359, 10.478, 5.906], [3.961, 5.355, 7.74], [3.424, 9.337, 5.484], [2.252, 0.192, 7.538], [2.692, 1.472, 5.311], [4.458, 0.77, 8.746], [8.807, 7.499, 6.631], [10.143, 7.243, 7.494], [4.354, 6.725, 5.557], [1.042, 8.35, 9.886], [10.193, 2.258, 11.755], [10.038, 7.668, 12.675], [9.003, 0.622, 8.214], [7.481, 0.161, 7.784], [9.323, 6.377, 15.432], [4.016, 4.914, 24.28], [5.166, 3.163, 24.705], [8.192, 8.352, 20.547], [5.642, 3.332, 19.229], [0.36, 6.627, 19.426], [0.472, 9.972, 19.132], [10.416, 3.172, 24.709], [1.592, 3.212, 21.04], [0.97, 6.913, 17.271], [1.599, 4.902, 19.086], [2.724, 3.17, 24.656], [6.812, 3.316, 21.029], [5.486, 4.914, 22.891], [9.654, 8.328, 18.988], [9.433, 6.71, 20.908], [5.485, 8.416, 22.889], [10.412, 10.171, 24.704], [5.665, 10.066, 19.177], [7.97, 10.17, 24.654], [8.012, 8.42, 22.697], [5.487, 1.417, 22.886], [3.962, 6.728, 17.103], [2.721, 10.167, 24.652], [1.588, 10.115, 20.988], [3.084, 9.738, 13.614], [2.765, 1.422, 22.696], [4.308, 4.834, 18.914], [2.763, 8.421, 22.692], [1.694, 8.25, 19.259], [5.163, 10.166, 24.701], [5.161, 6.664, 24.704], [6.4, 6.213, 16.686], [5.285, 6.637, 18.737], [1.351, 10.172, 23.178], [2.806, 1.417, 20.479], [8.014, 4.918, 22.699], [10.412, 6.668, 24.705], [4.086, 3.001, 20.58], [7.969, 6.673, 24.655], [4.164, 6.699, 20.531], [6.605, 3.166, 23.179], [8.019, 1.426, 20.653], [1.354, 3.173, 23.181], [4.285, 8.569, 18.788], [6.937, 6.697, 21.087], [8.016, 1.422, 22.698], [6.838, 10.05, 21.002], [7.973, 3.17, 24.656], [3.012, 4.88, 20.54], [4.014, 8.415, 24.277], [9.264, 8.419, 24.282], [8.171, 5.048, 20.588], [6.6, 6.666, 23.18], [9.267, 4.918, 24.283], [2.72, 6.671, 24.648], [4.019, 1.416, 24.28], [1.64, 6.557, 21.081], [0.282, 3.353, 19.259], [6.602, 10.167, 23.179], [0.235, 8.421, 22.892], [6.544, 1.448, 19.298], [1.107, 1.456, 19.25], [4.143, 10.294, 20.643], [7.141, 2.062, 12.738], [9.268, 1.421, 24.284], [3.132, 8.469, 20.628], [0.237, 1.425, 22.893], [2.765, 4.916, 22.694], [1.35, 6.67, 23.176], [6.818, 8.295, 19.024], [8.083, 9.326, 14.813], [0.235, 4.92, 22.89], [4.942, 6.546, 15.251], [3.782, 0.423, 15.923], [8.207, 9.295, 16.81], [1.95, 9.958, 17.543], [9.265, 3.027, 20.511], [1.474, 7.739, 14.7], [6.566, 10.311, 17.246], [9.027, 2.039, 13.402], [0.763, 6.009, 15.522], [8.422, 4.326, 9.805], [7.066, 10.156, 12.865], [3.702, 1.262, 18.434], [3.148, 6.854, 12.655], [7.74, 4.367, 16.657], [8.961, 0.12, 12.394], [0.818, 3.69, 11.028], [6.82, 5.064, 19.068], [6.169, 3.234, 17.221], [9.283, 10.43, 20.277], [8.588, 7.582, 14.077], [5.981, 2.344, 14.387], [1.728, 8.388, 12.681], [9.901, 2.884, 17.449], [8.049, 6.245, 11.975], [1.594, 1.796, 16.6], [6.511, 8.446, 12.129], [5.421, 5.919, 11.814], [9.866, 0.238, 17.3], [2.654, 8.146, 17.472], [6.72, 6.706, 14.031]]}, "structure_after_r2SCAN": {"cell_angstrom": [10.5, 10.5, 30.0], "elements": "O O O O O Si Si Si Si O Si Si O O O O O O O O Si Si O O Si Si O O O O Si O O Si Si O O Si O O Si Si Si Si O Si O O O O O O Si Si O O O Si O O O O O Si O O O O O Si O O Hf O Hf Hf Hf Hf O O O O O O O O O O O Hf O O O O O O O O O O O O O O Hf Hf Hf O O O O O Hf Hf Hf O O O O O Hf Hf Hf Hf Hf Hf O Hf O Hf Hf O O O O O Hf Hf O O Hf O O O Po O Po O O O O Mg Po Po Mg O O Po O Mg O O O Mg Mg Po O O O O O O Mg O", "tags": "011010011110010011100101011000111100001111111011100001110000000000111001221111211121211221222121121212211212212121211212122122221122111121222112111111111111111111111111111111", "positions_angstrom": [[1.5, 6.109, 8.626], [0.999, 0.04, 11.581], [7.54, 3.391, 14.736], [9.453, 1.032, 5.299], [9.29, 4.894, 18.775], [4.208, 8.184, 6.304], [9.647, 2.476, 6.094], [2.567, 0.634, 16.943], [4.156, 9.924, 14.467], [10.232, 3.803, 9.424], [9.695, 6.376, 11.622], [3.072, 6.487, 8.493], [7.533, 4.379, 7.995], [4.503, 3.461, 13.687], [8.498, 3.562, 5.68], [2.8, 2.696, 7.618], [3.577, 10.073, 10.818], [9.806, 1.494, 14.845], [3.169, 4.43, 11.524], [9.347, 2.106, 7.657], [7.524, 4.675, 6.409], [6.693, 6.64, 12.333], [7.769, 8.031, 7.738], [2.838, 1.906, 12.271], [6.704, 9.218, 7.768], [0.309, 7.166, 9.01], [0.27, 5.268, 12.039], [3.265, 4.152, 5.534], [8.193, 6.123, 6.024], [9.105, 8.671, 5.498], [2.447, 0.714, 11.239], [2.178, 1.596, 9.877], [9.46, 0.487, 9.76], [6.44, 1.946, 11.183], [9.963, 10.041, 5.81], [0.976, 9.902, 5.291], [5.645, 8.907, 6.583], [2.952, 1.328, 8.483], [5.372, 0.294, 13.875], [4.695, 8.452, 15.009], [3.937, 3.133, 12.251], [3.898, 5.916, 11.391], [9.929, 0.696, 11.305], [10.257, 1.48, 16.327], [9.594, 6.505, 9.975], [2.338, 2.895, 6.062], [6.058, 0.363, 10.94], [3.656, 6.619, 9.988], [5.044, 2.764, 11.111], [3.351, 7.867, 7.657], [0.69, 3.065, 5.929], [9.98, 10.101, 7.433], [4.397, 5.188, 6.172], [4.957, 10.248, 9.904], [5.77, 9.083, 9.142], [7.445, 2.376, 10.006], [5.934, 4.643, 5.969], [2.359, 10.478, 5.906], [3.961, 5.355, 7.74], [3.424, 9.337, 5.484], [2.252, 0.192, 7.538], [2.692, 1.472, 5.311], [4.458, 0.77, 8.746], [8.807, 7.499, 6.631], [10.143, 7.243, 7.494], [4.354, 6.725, 5.557], [0.971, 8.237, 9.985], [10.137, 2.26, 11.751], [9.959, 7.712, 12.5], [9.003, 0.622, 8.214], [7.481, 0.161, 7.784], [9.122, 6.559, 15.157], [3.764, 4.739, 24.035], [4.914, 2.988, 24.46], [7.927, 8.171, 20.307], [5.377, 3.154, 18.979], [0.098, 6.457, 19.18], [0.221, 9.808, 18.916], [10.164, 2.998, 24.464], [1.34, 3.05, 20.797], [0.718, 6.742, 17.022], [1.345, 4.733, 18.841], [2.472, 2.996, 24.411], [6.547, 3.147, 20.778], [5.235, 4.739, 22.646], [9.387, 8.166, 18.742], [9.171, 6.539, 20.66], [5.234, 8.241, 22.644], [10.161, 9.997, 24.459], [5.404, 9.9, 18.951], [7.719, 9.995, 24.41], [7.761, 8.245, 22.452], [5.235, 1.242, 22.641], [3.693, 6.588, 16.828], [2.47, 9.992, 24.407], [1.335, 9.94, 20.747], [2.92, 9.692, 13.407], [2.514, 1.248, 22.452], [4.052, 4.661, 18.642], [2.512, 8.246, 22.447], [1.431, 8.079, 19.019], [4.911, 9.991, 24.456], [4.909, 6.489, 24.459], [6.133, 6.048, 16.495], [5.019, 6.469, 18.471], [1.1, 9.998, 22.934], [2.569, 1.25, 20.265], [7.763, 4.744, 22.454], [10.16, 6.494, 24.46], [3.833, 2.844, 20.335], [7.718, 6.498, 24.41], [3.896, 6.524, 20.266], [6.353, 2.992, 22.934], [7.756, 1.258, 20.417], [1.103, 2.998, 22.936], [4.03, 8.402, 18.55], [6.675, 6.521, 20.831], [7.764, 1.247, 22.453], [6.582, 9.877, 20.755], [7.721, 2.995, 24.411], [2.756, 4.717, 20.291], [3.762, 8.24, 24.032], [9.012, 8.244, 24.038], [7.906, 4.872, 20.349], [6.349, 6.491, 22.935], [9.016, 4.744, 24.038], [2.468, 6.496, 24.403], [3.767, 1.241, 24.035], [1.383, 6.388, 20.832], [0.038, 3.181, 19.042], [6.351, 9.993, 22.934], [-0.016, 8.246, 22.648], [6.272, 1.286, 19.07], [0.879, 1.288, 19.033], [3.886, 10.12, 20.42], [7.027, 1.991, 12.665], [9.016, 1.247, 24.039], [2.87, 8.295, 20.388], [-0.014, 1.25, 22.648], [2.513, 4.741, 22.45], [1.098, 6.495, 22.931], [6.564, 8.121, 18.773], [7.88, 9.416, 14.676], [-0.016, 4.745, 22.646], [4.719, 6.422, 15.008], [3.581, 0.264, 15.741], [7.975, 9.169, 16.632], [1.727, 9.805, 17.331], [9.0, 2.845, 20.262], [1.471, 7.554, 14.489], [6.358, 10.187, 17.062], [8.871, 2.066, 13.354], [0.475, 5.96, 15.233], [8.388, 4.214, 9.786], [6.996, 10.114, 12.804], [3.501, 1.094, 18.229], [3.306, 6.855, 12.567], [7.533, 4.278, 16.492], [8.881, 0.101, 12.334], [0.825, 3.67, 11.039], [6.566, 4.874, 18.821], [5.992, 3.073, 16.932], [9.02, 10.27, 20.03], [8.435, 7.808, 13.771], [5.891, 2.251, 14.358], [1.696, 8.26, 12.46], [9.67, 2.726, 17.231], [8.141, 5.896, 11.991], [1.405, 1.666, 16.442], [6.968, 8.205, 12.196], [5.516, 5.82, 11.579], [9.637, 0.087, 17.128], [2.376, 7.974, 17.228], [6.576, 6.445, 13.949]]}, "run_times": ["melt and quench of 2 cells with the learned potential PET-MAD, 64 runs (174 atoms): 2,159 to 5,844 s each on 4 vCPUs (AMD EPYC, Intel Xeon).", "r²SCAN relaxation, 128 runs (174 atoms): 508 to 2,954 s each on 16 vCPUs (AMD EPYC, Intel Xeon).", "HSE06 single point, 4 runs (174 atoms): 959 to 1,443 s each on 16 vCPUs (AMD EPYC)."]}